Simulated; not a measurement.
{"formula": "NdVO4", "space_group": "I4_1/amd", "property": "electric field gradients and quadrupole couplings", "method": {"name": "r²SCAN", "program": "our DFT code", "known_error": "In our tests on 74 crystals, 83 quadrupole couplings of various elements lay typically 10% from the measured ones, and within 25% four times in five, though small ones can be far off."}, "notes": ["The gradients are for atoms at rest. Vzz is the tensor's principal value of largest size. A coupling is the size of eQVzz/h, for the isotope's tabulated quadrupole moment Q (Stone, IAEA, INDC(NDS)-0833, 2021).", "Any hyperfine field from the 4f moments of Nd is left out.", "The remaining notes are on the crystal's structure and ground state.", "Nd is calculated as trivalent, with its 4f electrons held in the core, so their moment and levels are left out. Its PAW file is pslibrary's, regenerated with an added f projector that was set by agreement with VASP.", "The gap in r²SCAN is usually too narrow, but the 4f levels that are left out, above all Pr's and Tb's, can really lie inside a wide gap, and make the real one narrower still."], "structure": {"origin_choice": 2, "cell": {"a": 7.362, "c": 6.437}, "sites": [["Nd", "4a", 0, 0.75, 0.125], ["V", "4b", 0, 0.25, 0.375], ["O", "16h", 0, 0.0707, 0.2062]], "relaxed_in": "r²SCAN", "starting_structure": "a measured one from the Crystallography Open Database"}, "values": {"sites": {"Nd": {"Vzz_1e21_V_per_m2": null}, "V": {"Vzz_1e21_V_per_m2": -4.18, "asymmetry": 0.0, "Vzz_axis": "along c", "isotope": "51V", "quadrupole_coupling_size_MHz": 5.26, "highest_NQR_line_MHz": 1.13}, "O": {"Vzz_1e21_V_per_m2": 1.96, "asymmetry": 0.57, "isotope": "17O", "quadrupole_coupling_size_MHz": 1.22, "highest_NQR_line_MHz": 0.345}}}, "ground_state": {"method": "r²SCAN", "program": "our DFT code", "energy_above_hull_meV_per_atom": 0, "magnetic_order_without_4f_moments": "none"}, "notes_on_the_results": {"notes": ["In 10²¹ V/m², Vzz comes out as +2.3 (asymmetry 0.00) at Nd. That isn't given as a value, since the 4f electrons are frozen as a round shell, which leaves out their own gradient.", "By Löwdin's projections, V's d orbitals hold 3.27 electrons, and dxy + dx²−y² − (dxz + dyz)/2 − dz² is −0.02, with z along the axis of Vzz. These counts move charge from anions to cations, so they compare only between sites with like neighbours, and to about 0.03 electron. A positive imbalance makes Vzz more positive, but uneven p orbitals, which aren't counted, often outweigh it.", "The remaining notes are on the crystal's structure and ground state.", "An estimate puts this formula's other structure higher. It rests on a stored DFT result in our DFT code's r²SCAN+rVV10, shifted by a fit to the scale of our DFT code's r²SCAN. Only the shift depends on a structure that a learned potential relaxed."]}, "run_times": {"this_property": ["Our DFT code, r²SCAN single point with electric field gradients (12 atoms, 6×6×6 k-mesh): 8 s on 4 vCPUs (AMD EPYC).", "Our DFT code, r²SCAN single point (12 atoms, 6×6×6 k-mesh): 14 s on 4 vCPUs (AMD EPYC).", "Together these used 88 vCPU-seconds."]}}